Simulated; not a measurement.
{"formula": "Ca6Ag5Sn", "space_group": "Immm", "property": "relaxed structure and formation energy", "method": {"name": "r²SCAN", "program": "dft", "known_error": "On alloys and other crystals with few anions or none in our tests, it missed measured formation enthalpies by 0.05 eV per atom and volumes by 1.5% on average. Its competing phases and elements may have used any of our builds. Put on one zero, their energies agreed within 0.13 meV per atom in nine of ten, but about one magnetic run in fifty ended in another state."}, "notes": ["A learned potential took the relaxation's first steps, and DFT finished it. No distortion of lower symmetry was looked for, except any that an order of spins or orbitals brings, so the crystal may be unstable against one.", "The values with spin–orbit coupling rest on a further run, with no atom moved. All the others leave it out.", "The hull is built from a list of measured and predicted phases of these elements, in the same method. Most of those were relaxed by a learned potential and then loosely by DFT, which in a few left the potential's cell as it was.", "In our tests the cohesive energies of 22 transition metals missed by 0.4 eV per atom on average, and a compound carries its elements' errors in proportion.", "The states at the Fermi level are averaged over about 0.1 eV.", "A label such as Ca1 counts that element's sites, in the structure's order.", "The formation energy is relative to fcc Ca, fcc Ag and grey Sn.", "Our list of phases has no other structure of this formula, so none was compared.", "r²SCAN puts grey tin, the reference for Sn, about 0.1 eV per atom too far below white tin, the metal (against the real difference in Mehl et al., arXiv:2010.07168). So a metal's formation energy can be about 0.1 eV too high for each Sn atom, as our fit to measured intermetallics also finds, with a wide scatter. That changes its energy above the hull only where elemental Sn is a competing phase."], "values": {"formation_energy_eV_per_atom": -0.371, "energy_above_hull_meV_per_atom": 44, "cohesive_energy_eV_per_atom": 2.88, "band_gap_eV": 0.0, "states_at_fermi_level_per_eV_per_atom": 0.54, "unenhanced_sommerfeld_coefficient_mJ_per_K2_per_mol_of_atoms": 1.27, "density_g_per_cm3": 4.86, "volume_Å3_per_atom": 25.56, "magnetic_order": "none", "formation_energy_with_spin_orbit_eV_per_atom": -0.371, "band_gap_with_spin_orbit_eV": 0.0, "states_at_fermi_level_with_spin_orbit_per_eV_per_atom": 0.54, "dimensions_of_bonding": 3, "is_polar": false, "nearest_neighbours_Å": {"Ca–Ag": 3.18, "Ca–Sn": 3.22}, "neighbours": {"Ca1": "6 Ag (2 at 3.18, 2 at 3.20 and 2 at 3.25 Å), 2 Sn at 3.22 Å and 5 Ca (4 at 3.68 and 1 at 3.73 Å)", "Ca2": "7 Ag (2 at 3.20, 3 at 3.21 and 2 at 3.23 Å), 1 Sn at 3.24 Å and 6 Ca at 3.66 to 3.81 Å", "Ag1": "8 Ca (4 at 3.18 and 4 at 3.23 Å) and 4 Ag at 3.67 Å", "Ag2": "8 Ca (6 at 3.20 and 2 at 3.23 Å) and 4 Ag at 3.67 Å", "Ag3": "8 Ca (6 at 3.21 and 2 at 3.25 Å), 2 Sn at 3.67 Å and 2 Ag at 3.67 Å", "Sn": "8 Ca (4 at 3.22 and 4 at 3.24 Å) and 4 Ag at 3.67 Å"}, "lowest_mixture_of_other_formulas": [{"formula": "CaAg", "space_group": "Cmcm", "share_of_atoms": 0.5, "formation_energy_eV_per_atom": -0.306, "structure_is_from": "the Materials Project"}, {"formula": "CaAg2", "space_group": "Imma", "share_of_atoms": 0.25, "formation_energy_eV_per_atom": -0.28, "structure_is_from": "the Materials Project"}, {"formula": "Ca2Sn", "space_group": "Pnma", "share_of_atoms": 0.25, "formation_energy_eV_per_atom": -0.766, "structure_is_from": "the Materials Project"}], "energy_above_that_mixture_meV_per_atom": 44}, "structure": {"cell": {"a": 5.163, "b": 7.589, "c": 15.659}, "sites": [["Ca", "4g", 0, 0.2456, 0], ["Ca", "8l", 0, 0.2512, 0.3328], ["Ag", "2b", 0, 0.5, 0.5], ["Ag", "4i", 0, 0, 0.1662], ["Ag", "4j", 0.5, 0, 0.3332], ["Sn", "2c", 0.5, 0.5, 0]], "relaxed_in": "r²SCAN", "before_relaxation": {"source": "a calculated one from the Alexandria database", "space_group": "C2/m", "cell": {"a": 16.565, "b": 7.614, "c": 5.204, "beta": 107.8}, "sites": [["Ca", "4g", 0, 0.2463, 0], ["Ca", "8j", 0.1673, 0.249, 0.6674], ["Ag", "2c", 0, 0, 0.5], ["Ag", "4i", 0.167, 0, 0.1664], ["Ag", "4i", 0.3336, 0, 0.8335], ["Sn", "2d", 0, 0.5, 0.5]]}}, "notes_on_the_results": {"notes": ["The crystal's relaxation began in space group C2/m with 12 atoms in the primitive cell, and ended within 0.03 Å of the higher symmetry of space group Immm.", "The relaxed crystal is itself among the listed phases, one from Alexandria.", "No lower state came from starting with parallel or opposed spins."]}, "run_times": {"relaxation_and_ground_state": ["The learned potential PET-MAD, first guess at the structure, which DFT may not use (12 atoms): 17 s on 4 vCPUs (AMD EPYC).", "r²SCAN single point, 2 runs (12 atoms): 16 s (120 k-points, light settings) and 28 s (32 k-points, spin-polarised) on 4 vCPUs (AMD EPYC).", "r²SCAN single point, 8 runs (spin-polarised, light settings): from 11 s (12 atoms, 120 k-points) to 27 s (24 atoms, 60 k-points) on 16 vCPUs (AMD EPYC), summing to 2.1 min.", "r²SCAN relaxation, 2 runs (12 atoms): 18 s (135 k-points, 6 steps) and 23 s (320 k-points, 3 steps) on 16 vCPUs (AMD EPYC).", "r²SCAN single point with band energies (12 atoms, 144 k-points, bands at 210 k-points): 33 s on 16 vCPUs (AMD EPYC).", "r²SCAN single point with density of states (12 atoms, 75 k-points, 600-point k-mesh for the density of states): 20 s on 16 vCPUs (AMD EPYC).", "r²SCAN+SOC single point with density of states (12 atoms, 75 k-points, 600-point k-mesh for the density of states): 71 s on 16 vCPUs (AMD EPYC).", "Together these used 82 vCPU-minutes."]}}